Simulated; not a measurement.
{"formula": "KCuPO4", "space_group": "P2_1", "property": "altermagnetism and spin splitting", "method": {"name": "r²SCAN+U (U = 3 eV on Cu)", "program": "dft", "known_error": "Its classing of a given order agreed with a second analysis for all 137 antiferromagnets in our tests, so it is as sure as the calculated order and structure."}, "notes": ["The remaining notes are on the crystal's structure and ground state.", "A real form can lie above another if it is made at high pressure or temperature. DFT can also misrank two forms, as r²SCAN puts rutile above anatase, and hcp Co above bcc.", "In our tests on ten oxides and oxychlorides of divalent Cu, the gap in r²SCAN with a U missed measured ones by 0.4 eV on average, and was from 1.0 too narrow to 0.4 too wide.", "r²SCAN+U can choose the wrong magnetic order, or give one to a crystal that really has none."], "caution": "The crystal's structure or ground state is in some doubt; see the notes after the results.", "values": {"is_altermagnet": false, "largest_spin_moment_within_a_sphere_μB": 0.73, "best_other_order_less_best_altermagnet_meV_per_magnetic_atom": -1.0}, "structure": {"cell": {"a": 4.949, "b": 9.676, "c": 8.266, "beta": 92.84}, "sites": [["K", "2a", 0.2205, 0, 0.2669], ["K", "2a", 0.2367, 0.149, 0.7583], ["Cu", "2a", 0.2338, 0.7803, 0.9178], ["Cu", "2a", 0.3467, 0.379, 0.4072], ["P", "2a", 0.2639, 0.6908, 0.5619], ["P", "2a", 0.2487, 0.462, 0.0443], ["O", "2a", 0.0355, 0.2232, 0.4401], ["O", "2a", 0.0885, 0.3373, 0.9725], ["O", "2a", 0.147, 0.591, 0.9532], ["O", "2a", 0.1945, 0.4808, 0.2255], ["O", "2a", 0.3106, 0.5343, 0.5569], ["O", "2a", 0.4129, 0.773, 0.4323], ["O", "2a", 0.4451, 0.9426, 0.9781], ["O", "2a", 0.4218, 0.7476, 0.7212]], "relaxed_in": "r²SCAN+U (U = 3 eV on Cu)", "starting_structure": "a calculated one from the Open Quantum Materials Database"}, "ground_state": {"method": "r²SCAN+U", "program": "dft", "energy_above_hull_meV_per_atom": 9, "magnetic_order": "antiferromagnetic"}, "notes_on_the_results": {"notes": ["In the calculated order, spins are opposed in all of the Cu1–Cu2 pairs at 3.60 Å and in all at 3.95 Å. An element's sites are numbered as they come in the structure. The real crystal's pattern can be another.", "It isn't an altermagnet, since a translation takes one spin's atoms to the other's, which makes the two spins' bands the same at every k-point. Of the orders that were searched, the best altermagnet lies 1 meV per Cu higher. That compares the best order of each sort on the structure and k-points of the search's rougher runs, and so leaves out what each gains by relaxing.", "The remaining notes are on the crystal's structure and ground state.", "The crystal lies 9 meV per atom above another structure of this formula, a measured one (COD 8104472) in space group Pbca."]}}